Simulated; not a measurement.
{"material": "amorphous SiO₂/largely crystalline HfO₂ with an oxide layer of 75% La and 25% Lu", "family": "dipole layers between amorphous silica and largely crystalline hafnia", "design": {"dopant": "Lu", "codopant": "La", "share": 75}, "added_cations_1e14_per_cm2": {"La": 5.44, "Lu": 1.81}, "method": "Learned potentials made this structure. NEP89 quenched the two films, and PET-MAD relaxed them, and then, with every mass set to 25 u, melted the middle of the stack at 5000 K, held it at 3200 K for 4.5 ps, cooled it to 1400 K in 9 ps and then to 100 K, and relaxed it. r²SCAN at 500 eV (PAW, Γ point, dipole correction) then relaxed it for up to 12 steps, towards 0.12 eV/Å. Atoms tagged 0 stayed where the potentials put them, and those tagged 2 moved as one body. The undoped stacks' and crystalline oxides' values were calculated beforehand in the DFT code, with the same PAW files. A threshold shift is the vacuum step of a blank, which is the same stack with a layer of HfO₂, less this stack's.", "check_against_measurements": "This method missed its check: for six elements, differences between mean shifts were 0.32 V off, where 0.25 was allowed and predicting no change gives 0.44. That supports a large change's direction, and not its size. The other quantities are unchecked. No measured shift was compared for Lu.", "limits": "There is no silicon channel, gate metal or fixed charge, and the layer was put at the interface by hand. The potentials have no explicit long-range electrostatics. PET-MAD's energies favour large dipoles more than r²SCAN's do, so it probably exaggerates differences between layers. The slab's free faces can set its gap. The melt's height is fixed by an assumed volume for each oxide, which the added thickness mostly repeats.", "note": "This is one small glass. Its step scatters from glass to glass by 0.6 to 1.2 V, depending on the layer, so only the mean of many is a prediction. A state's shares are as the DFT code divides it among the atoms, and another division would give other shares.", "zero_of_the_shifts": "The blank only adds HfO₂ to HfO₂, which should shift nothing, yet its vacuum step lies 0.26 ± 0.05 V from that of the stack with no layer, for an unknown cause. So the zero of these shifts is unsure by about that much, and those from the blank were mostly more negative than the measured ones.", "threshold_shift_of_all_cells_V": {"mean": -0.518, "standard_error": 0.065, "cells": 128, "mean_from_the_stack_with_no_layer": -0.254}, "r2SCAN": {"vacuum_step_hafnia_less_silica_eV": -1.383, "slab_gap_eV": 3.59, "highest_filled_state_shares": {"O": 0.94, "Si": 0.0, "Hf": 0.05, "La": 0.0, "Lu": 0.01}, "lowest_empty_state_shares": {"O": 0.46, "Si": 0.01, "Hf": 0.07, "La": 0.4, "Lu": 0.05}, "threshold_shift_V": -0.118, "largest_force_left_eV_per_angstrom": 1.425, "dopants": {"La": {"effective_coordination_number": 5.36, "oxygen_bond_angstrom": 2.386, "share_of_its_oxygens_on_Si": 0.41, "share_of_its_oxygens_on_Hf": 0.67}, "Lu": {"effective_coordination_number": 5.41, "oxygen_bond_angstrom": 2.213, "share_of_its_oxygens_on_Si": 0.42, "share_of_its_oxygens_on_Hf": 0.5}}, "Si_O_Si_bridges": 42, "oxygens_on_one_Si": 12, "O_O_bonds": 0}, "structure_from_the_learned_potentials": {"cell_angstrom": [10.5, 10.5, 30.0], "elements": "O Si O O O O Si O O O Si O O O Si O O Si O Si O Si O O O Si O Si Si O Si Si O O O O Si O O O O O Si O O O O O Si Si Si Si O O O O O O O O Si O O Si Si Si O O Si O Si O O Hf O Hf Hf Hf Hf O Hf O Hf Hf O O Hf O Hf O Hf O Hf O O Hf O O O Hf O Hf O O O O O O O O O O Hf O O O O O O O O O O O Hf Hf Hf O Hf O O Hf O O O O Hf O Hf O Hf O O O O O La O O La O Lu La La O Lu La O O O O O La O", "tags": "01010000100110100100010101110100001000111101111011010101101111101001001111221122122112121211222211111221222112212122211112221221111212111222212111111111111111111111", "positions_angstrom": [[2.121, 7.28, 5.48], [5.745, 8.285, 10.097], [10.264, 1.556, 8.215], [1.934, 9.185, 11.984], [2.691, 8.242, 7.97], [8.355, 8.876, 7.035], [4.831, 10.38, 6.364], [0.05, 10.174, 6.254], [4.925, 3.995, 13.83], [6.27, 8.581, 8.603], [0.687, 0.964, 6.992], [2.857, 3.914, 11.942], [1.586, 2.487, 10.027], [10.127, 7.461, 5.851], [1.918, 0.038, 15.916], [0.096, 8.623, 8.267], [5.405, 4.219, 6.63], [6.145, 5.443, 10.216], [1.073, 3.748, 7.82], [0.381, 2.865, 8.974], [3.674, 9.359, 5.786], [8.396, 3.469, 10.651], [3.021, 3.514, 5.957], [6.329, 9.481, 11.009], [0.8, 4.905, 5.496], [6.004, 9.424, 12.599], [7.274, 10.217, 13.254], [1.723, 6.495, 13.693], [0.868, 6.426, 6.064], [5.216, 4.933, 11.424], [1.425, 3.586, 6.245], [3.498, 0.993, 8.587], [4.831, 1.484, 5.89], [4.603, 10.494, 7.956], [4.764, 0.003, 12.696], [6.742, 6.724, 6.873], [9.913, 8.779, 6.805], [4.023, 2.496, 8.189], [3.704, 0.63, 10.149], [2.586, 1.418, 12.28], [5.696, 7.98, 16.298], [8.247, 3.78, 12.275], [6.857, 8.356, 7.117], [4.127, 8.158, 10.521], [1.034, 7.949, 14.134], [9.783, 3.665, 9.832], [6.529, 6.958, 10.592], [1.055, 6.288, 7.683], [2.676, 7.9, 11.242], [8.764, 10.416, 13.976], [1.317, 7.613, 8.573], [0.992, 9.371, 13.318], [0.813, 2.128, 5.842], [1.471, 0.014, 14.342], [2.126, 0.716, 7.734], [4.986, 2.348, 11.76], [0.481, 5.565, 13.415], [6.137, 9.443, 6.121], [7.415, 4.531, 9.914], [1.603, 7.369, 10.138], [4.001, 1.003, 11.683], [7.845, 1.949, 10.616], [4.279, 4.376, 20.911], [5.452, 5.758, 7.244], [4.436, 3.847, 12.322], [3.242, 7.932, 6.452], [4.287, 6.706, 6.637], [5.701, 8.029, 13.228], [4.372, 2.923, 6.646], [5.309, 5.519, 8.85], [1.799, 2.693, 11.636], [9.91, 9.7, 13.044], [2.583, 1.51, 16.207], [6.106, 7.557, 20.669], [2.626, 3.415, 22.499], [4.376, 4.829, 22.984], [4.216, 8.556, 17.484], [9.374, 2.591, 20.491], [4.376, 10.076, 22.998], [6.13, 5.941, 22.704], [6.218, 0.464, 19.769], [9.624, 3.411, 22.503], [0.876, 4.826, 22.984], [2.27, 7.258, 20.756], [6.159, 3.918, 18.083], [2.625, 0.689, 22.702], [9.553, 9.134, 20.192], [4.374, 8.702, 24.47], [2.839, 10.38, 19.902], [7.872, 3.454, 24.457], [2.138, 5.558, 16.847], [2.747, 8.48, 19.187], [9.626, 2.16, 24.086], [2.625, 8.663, 22.514], [4.372, 3.457, 24.455], [0.877, 10.075, 22.998], [7.398, 2.068, 20.375], [8.574, 6.14, 18.071], [0.977, 9.893, 20.833], [9.388, 5.907, 19.874], [8.22, 7.39, 20.555], [7.878, 4.827, 22.988], [0.875, 6.261, 24.515], [7.717, 9.932, 20.842], [4.376, 1.018, 24.515], [6.123, 3.417, 22.5], [6.123, 8.664, 22.515], [9.596, 0.878, 19.221], [5.028, 2.129, 19.719], [0.876, 1.017, 24.516], [0.878, 3.455, 24.455], [9.11, 8.92, 18.221], [2.626, 7.408, 24.094], [0.839, 2.554, 20.696], [7.881, 6.261, 24.518], [9.626, 0.684, 22.707], [6.128, 0.689, 22.704], [6.204, 5.804, 19.784], [8.125, 4.528, 20.9], [0.603, 4.298, 16.227], [6.956, 0.708, 17.902], [9.627, 5.939, 22.7], [9.624, 8.66, 22.513], [4.376, 6.262, 24.514], [6.129, 3.796, 20.222], [7.874, 10.074, 23.0], [6.126, 2.165, 24.085], [2.704, 5.996, 14.902], [2.502, 3.555, 20.284], [0.227, 7.433, 20.114], [2.575, 4.097, 18.273], [2.627, 2.165, 24.084], [4.526, 10.139, 20.919], [2.624, 5.941, 22.699], [1.315, 5.249, 20.726], [2.966, 9.335, 16.156], [8.848, 0.275, 17.366], [7.876, 1.016, 24.52], [9.627, 7.407, 24.094], [0.876, 8.702, 24.47], [6.128, 7.41, 24.096], [5.867, 8.347, 18.908], [7.871, 8.701, 24.471], [9.261, 2.046, 16.514], [3.984, 6.419, 17.377], [9.658, 3.869, 18.982], [5.249, 6.342, 14.58], [2.587, 1.69, 19.142], [4.354, 10.456, 18.347], [8.185, 3.954, 17.051], [0.615, 10.49, 16.898], [7.124, 1.942, 12.494], [9.98, 3.655, 14.057], [4.444, 2.138, 17.478], [2.785, 6.818, 12.459], [6.237, 6.35, 17.727], [0.821, 2.385, 17.663], [8.753, 9.768, 15.466], [0.422, 2.772, 12.369], [4.18, 7.084, 20.972], [8.746, 1.523, 13.88], [0.921, 6.939, 17.301], [9.553, 7.538, 16.374], [7.196, 5.632, 15.802]]}, "structure_after_r2SCAN": {"cell_angstrom": [10.5, 10.5, 30.0], "elements": "O Si O O O O Si O O O Si O O O Si O O Si O Si O Si O O O Si O Si Si O Si Si O O O O Si O O O O O Si O O O O O Si Si Si Si O O O O O O O O Si O O Si Si Si O O Si O Si O O Hf O Hf Hf Hf Hf O Hf O Hf Hf O O Hf O Hf O Hf O Hf O O Hf O O O Hf O Hf O O O O O O O O O O Hf O O O O O O O O O O O Hf Hf Hf O Hf O O Hf O O O O Hf O Hf O Hf O O O O O La O O La O Lu La La O Lu La O O O O O La O", "tags": "01010000100110100100010101110100001000111101111011010101101111101001001111221122122112121211222211111221222112212122211112221221111212111222212111111111111111111111", "positions_angstrom": [[2.121, 7.28, 5.48], [5.628, 8.446, 10.085], [10.264, 1.556, 8.215], [1.71, 9.37, 11.88], [2.691, 8.242, 7.97], [8.355, 8.876, 7.035], [4.831, 10.38, 6.364], [0.05, 10.174, 6.254], [5.078, 3.958, 13.669], [6.27, 8.581, 8.603], [0.687, 0.964, 6.992], [2.955, 3.968, 11.801], [1.599, 2.472, 9.999], [10.127, 7.461, 5.851], [1.841, 0.475, 15.789], [0.096, 8.623, 8.267], [5.405, 4.219, 6.63], [6.205, 5.577, 10.174], [1.073, 3.748, 7.82], [0.381, 2.865, 8.974], [3.674, 9.359, 5.786], [8.486, 3.896, 10.657], [3.021, 3.514, 5.957], [6.319, 9.622, 10.946], [0.8, 4.905, 5.496], [6.104, 9.67, 12.558], [7.151, 10.776, 13.133], [1.812, 6.874, 13.804], [0.868, 6.426, 6.064], [5.495, 4.653, 11.282], [1.425, 3.586, 6.245], [3.498, 0.993, 8.587], [4.831, 1.484, 5.89], [4.603, 10.494, 7.956], [4.583, -0.205, 12.651], [6.742, 6.724, 6.873], [9.913, 8.779, 6.805], [4.023, 2.496, 8.189], [3.643, 0.634, 10.143], [2.585, 1.487, 12.268], [5.098, 7.993, 16.156], [8.476, 4.268, 12.268], [6.857, 8.356, 7.117], [4.007, 8.425, 10.47], [0.937, 8.266, 14.131], [9.849, 3.751, 9.81], [6.157, 7.072, 10.748], [1.055, 6.288, 7.683], [2.596, 8.124, 11.233], [8.62, 10.85, 13.93], [1.317, 7.613, 8.573], [0.857, 9.67, 13.25], [0.813, 2.128, 5.842], [1.427, 0.317, 14.212], [2.126, 0.716, 7.734], [4.999, 2.209, 11.801], [0.786, 5.77, 13.385], [6.137, 9.443, 6.121], [7.728, 5.138, 9.879], [1.602, 7.41, 10.158], [3.961, 0.934, 11.69], [7.632, 2.536, 10.653], [4.305, 5.186, 20.746], [5.452, 5.758, 7.244], [4.506, 3.762, 12.193], [3.242, 7.932, 6.452], [4.287, 6.706, 6.637], [6.332, 8.34, 13.343], [4.372, 2.923, 6.646], [5.309, 5.519, 8.85], [1.832, 2.755, 11.589], [9.763, 10.019, 13.085], [2.516, 1.928, 16.064], [6.294, 8.282, 20.468], [2.728, 4.119, 22.341], [4.478, 5.533, 22.827], [4.071, 9.081, 17.543], [9.413, 3.331, 20.35], [4.478, 10.78, 22.84], [6.232, 6.645, 22.547], [6.243, 1.203, 19.771], [9.727, 4.116, 22.345], [0.978, 5.531, 22.827], [2.622, 7.423, 20.117], [6.144, 4.507, 18.041], [2.728, 1.393, 22.544], [9.687, 9.67, 20.19], [4.477, 9.407, 24.312], [2.843, 10.916, 19.97], [7.974, 4.158, 24.3], [2.051, 6.0, 17.046], [2.576, 9.224, 19.022], [9.729, 2.865, 23.929], [2.727, 9.367, 22.357], [4.474, 4.161, 24.298], [0.979, 10.779, 22.84], [7.418, 2.778, 20.287], [8.492, 6.815, 17.786], [0.927, 10.716, 20.724], [9.611, 6.566, 19.494], [8.418, 7.995, 20.34], [7.98, 5.531, 22.83], [0.978, 6.965, 24.358], [7.768, 10.559, 20.658], [4.479, 1.722, 24.357], [6.225, 4.121, 22.343], [6.226, 9.368, 22.357], [9.525, 1.716, 18.976], [4.9, 2.85, 19.761], [0.979, 1.721, 24.359], [0.981, 4.16, 24.298], [9.211, 9.625, 18.194], [2.728, 8.112, 23.936], [0.887, 3.158, 20.458], [7.984, 6.965, 24.361], [9.728, 1.388, 22.549], [6.23, 1.394, 22.547], [6.302, 6.478, 19.71], [8.283, 5.228, 20.687], [0.661, 4.771, 16.211], [6.853, 1.442, 17.829], [9.729, 6.643, 22.543], [9.726, 9.365, 22.356], [4.478, 6.966, 24.356], [6.17, 4.507, 20.12], [7.977, 10.779, 22.842], [6.228, 2.869, 23.928], [2.72, 6.545, 15.138], [2.704, 3.94, 20.189], [0.443, 8.047, 20.187], [2.711, 4.436, 18.128], [2.729, 2.87, 23.926], [4.666, 10.792, 20.797], [2.727, 6.645, 22.542], [1.492, 5.681, 20.437], [2.8, 9.737, 16.154], [8.697, 0.919, 17.286], [7.978, 1.72, 24.362], [9.73, 8.111, 23.936], [0.978, 9.406, 24.312], [6.23, 8.114, 23.938], [5.931, 8.889, 18.635], [7.974, 9.405, 24.314], [9.244, 2.59, 16.343], [3.544, 7.07, 18.241], [9.719, 4.529, 18.761], [5.245, 6.633, 14.26], [2.604, 2.107, 19.033], [4.386, 10.995, 18.286], [8.18, 4.52, 16.916], [0.469, 10.895, 16.678], [7.095, 2.581, 12.619], [10.203, 3.906, 14.039], [4.449, 2.575, 17.372], [2.904, 7.223, 12.587], [6.092, 6.786, 17.622], [0.801, 2.828, 17.66], [8.509, 10.276, 15.446], [0.467, 2.891, 12.317], [4.382, 7.937, 20.886], [8.722, 1.943, 13.832], [0.644, 7.091, 17.771], [9.86, 8.385, 16.463], [6.778, 5.852, 15.696]]}, "run_times": ["melt and quench of 2 cells with the learned potential PET-MAD, 64 runs (164 atoms): 2,238 to 6,788 s each on 4 vCPUs (AMD EPYC, Intel Xeon).", "r²SCAN relaxation, 128 runs (164 atoms): 142 to 1,430 s each on 16 vCPUs (AMD EPYC, Intel Xeon).", "HSE06 single point, 4 runs (164 atoms): 454 to 847 s each on 16 vCPUs (AMD EPYC, Intel Xeon)."]}